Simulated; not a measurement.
{"formula": "Mg2ZnNiO4", "space_group": "P2/m", "property": "orbital make-up of the electronic states", "method": {"name": "r²SCAN+U (U = 2.4 eV on Ni), with Löwdin's projections of the states", "program": "our DFT code", "known_error": "In our tests on eleven compounds of Cr to Ni, VASP's U, which acts on other orbitals than our DFT code's, gave the d states 1 to 9 points more of the valence edge, in one made the lowest empty state another band's, and moved the d states' centre up by up to 0.4 eV and the anion's p down by up to 0.6 in the five where those were compared, while another choice of orbitals often changes a share by 10 to 60% of itself."}, "notes": ["Our DFT code projects the states on free atoms' orbitals, made orthogonal by Löwdin's method, and our own script averages over energy, so counts and shares are approximate.", "A shell's centre is the mean energy of the middle 80% of its filled states, over all its element's atoms, and its marks are the means around their 10% and 90% points. Its count includes its share of the bonds, so a formally empty shell has one too.", "What a shell has below the lowest energy that is counted, as in the 2s bands of N, O and F, is left out, so its count can be short.", "In our tests against measurement (in arXiv:1505.05245 and arXiv:2007.11150), r²SCAN put the d states of Zn and Cd 1.6 to 3.2 eV too high.", "Energies are from the valence-band top, and states are counted down to −12 eV, or −17 for Zn 3d. A shell may have gaps between its marks, so its centre is a mean and needn't be a level. Weight in a distant band can pull a mark far out, and the centre too.", "The U lowers the filled states of the shell that it acts on and raises the empty ones, so these figures depend on its size.", "The shares of the highest filled and the lowest empty state are means over any states that are degenerate with them. Those within 0.3 eV can differ, since a flatter band nearby can outweigh that state.", "The rest of the states lies in shells that aren't named, such as most elements' outer s, or in no orbital, as between the atoms. At the lowest empty state it is so large that the named shells are a poor description. Most metals' empty p shells aren't projected on, so their neighbours' counts and shares take in part of that weight.", "The remaining notes are on the crystal's structure and ground state.", "In our tests on oxides of divalent Mn or Ni, the gap in r²SCAN with a U was mostly too narrow, by up to 1.8 eV.", "r²SCAN+U can choose the wrong magnetic order, or give one to a crystal that really has none."], "structure": {"cell": {"a": 5.14, "b": 2.988, "c": 5.175, "beta": 109.62}, "sites": [["Mg", "1a", 0, 0, 0], ["Mg", "1f", 0, 0.5, 0.5], ["Zn", "1e", 0.5, 0.5, 0], ["Ni", "1g", 0.5, 0, 0.5], ["O", "2m", 0.2444, 0, 0.7465], ["O", "2n", 0.2458, 0.5, 0.2504]], "relaxed_in": "r²SCAN+U (U = 2.4 eV on Ni)", "starting_structure": "a calculated one from the Alexandria database"}, "values": {"filled_shells": {"Zn 3d": {"electrons_per_atom": 9.9, "centre_eV": -4.48, "lower_mark_eV": -5.5, "upper_mark_eV": -2.2}, "Ni 3d": {"electrons_per_atom": 8.2, "centre_eV": -2.65, "lower_mark_eV": -5.1, "upper_mark_eV": -0.8}, "O 2p": {"electrons_per_atom": 5.4, "centre_eV": -2.69, "lower_mark_eV": -5.3, "upper_mark_eV": -0.6}}, "shares_within_0.3_eV_of_the_valence_band_top_percent": {"O 2p": 77, "Ni 3d": 16, "Zn 3d": 6, "the rest": 2}, "shares_within_0.3_eV_of_the_conduction_band_bottom_percent": {"Ni 3d": 70, "O 2p": 9, "the rest": 21}, "shares_of_the_highest_filled_state_percent": {"O 2p": 78, "Ni 3d": 16, "Zn 3d": 4, "the rest": 1}, "shares_of_the_lowest_empty_state_percent": {"O 2p": 3, "the rest": 97}}, "ground_state": {"method": "r²SCAN+U", "program": "our DFT code", "energy_above_hull_meV_per_atom": 35, "magnetic_order": "antiferromagnetic"}, "run_times": {"this_property": ["Our DFT code, r²SCAN+U single point with density of states (16 atoms, 135 k-points, 1,330-point k-mesh for the density of states, spin-polarised): 61 s on 16 vCPUs (AMD EPYC)."]}}